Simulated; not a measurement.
{"fragment": "CoCl", "formula": "CoCl", "covered_by": "Si*, 18 in the cell, or 16.1 a nm²", "face": "CoSi₂(111)", "about": "Part of a network of reactions for the thermal atomic layer deposition of CoSi2 on itself. The slab was cut from the crystal at rev-vdW-DF2's lattice (a = 5.349 Å), and is 10.7 Å thick, with its lowest 50% of atoms held and Si outermost. In rev-vdW-DF2 it had the lowest surface energy of 18 endings of 9 low-index faces that aren't polar, each in its smallest cell, at chemical potentials midway between those of the film's equilibria with its two neighbouring solids. In rev-vdW-DF2's tests of this slab with Cl, CO and an adatom, a finer k-mesh than the energies' moved an energy of adsorption by up to 0.02 eV (1.6%), a wider cell (where the site was the same) by 0.01 eV (1.2%), and more held layers by 0.09 eV (7.5%), where the percentages are of those energies' mean size.", "method": "Plane-wave PAW DFT in our DFT code. rev-vdW-DF2 made the structures and vibrations, from starts that learned potentials proposed, and r²SCAN+rVV10, optB88-vdW and RPBE are single points on those structures. optB88-vdW is close kin to rev-vdW-DF2, so their agreement shows little. RPBE has no dispersion, so it binds large fragments too weakly, to the slab and to each other. A star marks what is adsorbed. Energies are electronic, with no zero-point energy unless they say so. PET-MAD ran with D3 dispersion. The slab is Co36Si72, with its lowest 54 atoms held, in a cell of 1.12 nm² by 30 Å, with a dipole correction. Its k-mesh is 2×2 shifted for structures and 3×3 shifted for energies, which are extrapolated from a Gaussian smearing of 0.2 eV. Each energy had a search for lower electronic states. rev-vdW-DF2's also tested for a magnet, and the other methods have spin only where it found one. In a bond or a structure the slab's atoms are marked (s) and the layer's (l), and z is from the slab's highest atom under the layer alone. Atoms count as bonded within 1.22 times the sum of their covalent radii plus 0.1 Å, and hollows of different stacking aren't told apart. Wavenumbers are with the slab held still, so by the reduced mass the stretch of a bond to one of its atoms is too low, by up to about half where that atom is much the lighter. The layer is held still too, so the stretch of a heavy atom's bond to one of its light atoms can be several times too low. The layer serves as the surface. Its atoms stay near their places in the lowest arrangement found in which all touch the slab, and none of the slab's moves by over about 1.8 Å. Each energy is taken against that layer alone. Whatever the equation names is added to the whole layer. Whether such a layer would form, or last at a process's temperature, isn't tested here.", "the_layer_alone_in_rev-vdW-DF2": {"copies_by_their_bonds": {"Si to 1 Si": 9, "Si to 1 Co and 3 Si": 9}, "contacts_of_bonding_length_between_copies": {"Si–Si": 27}}, "known_errors": ["Against 9 binding energies of H, O and small molecules on Ru, Rh and Ir, derived from measurements, the mean absolute error was 0.33 eV (29% of the mean size) in rev-vdW-DF2, 0.49 (43%) in r²SCAN+rVV10, 0.33 (29%) in optB88-vdW and 0.29 (25%) in RPBE. In rev-vdW-DF2, all of them were too strong. RPBE's error is mostly that of NH₃ and two alkanes, which it binds too weakly or not at all. In rev-vdW-DF2, 7 differences between them of over 0.2 eV (0.61 on average) were 25% off, and 100% had the right sign. So rev-vdW-DF2 missed our pass mark (0.2 eV and 25%, with differences under 50% off and 85% right in sign). Trends between faces are barely tested. No measured case had a halogen, a precursor or a large ligand, or was on Mo or a compound.", "In all 26 whole reactions that were checked against tabulated enthalpies (of metal halides, carbonyls and RuO₄), all four methods put the way from the gaseous precursor to the film too far uphill, by a mean 1.6 to 1.9 eV a molecule (47% to 57% of the mean size). Their spread doesn't show this error, and how it's shared among the steps is unknown.", "That check is of clean faces. Among spectators only two values were checked, water's binding among O on Ru and CO's barrier to burning among O on Rh (with 0.44 of a layer, against the measured 0.5), and the mean absolute error was 0.18 eV (20% of the mean size) in rev-vdW-DF2, 0.33 (37%) in r²SCAN+rVV10, 0.18 (21%) in optB88-vdW and 0.27 (30%) in RPBE. These are too few for a pass.", "A lower arrangement may exist. A fragment that is no step's reactant has seldom had such a start.", "Of 161 random states and tops on covered faces, a search twice as long from another seed found one lower by over 0.1 eV for 29 (18%), by 1.12 eV at most, and only a higher one for 25. It found one for 1 of the 2 that had none.", "In 14 random cases with no spin in the narrower cells, VASP's r²SCAN+rVV10 gave the saddles' heights over their two ends within 0.008 eV of this program's on average (1.0% of their mean size), and 0.04 eV at worst."], "search": "The learned potential PET-MAD relaxed 40 starts, and then 16 changes to the lowest. Another learned potential relaxed the lowest again, with more starts. DFT relaxed 4 of the proposed structures.", "reaction": "Co(solid) + HCl(g) → CoCl* + 0.5 H2(g)", "its_energy_eV": {"covered": {"rev-vdW-DF2": -0.86, "r²SCAN+rVV10": -0.73, "optB88-vdW": -0.89, "RPBE": -0.62, "range": "0.27 eV, 35% of their mean size (0.16 eV without RPBE)", "signs": "agree"}, "clean": {"rev-vdW-DF2": -1.17, "r²SCAN+rVV10": -1.05, "optB88-vdW": -1.18, "RPBE": -0.95}}, "rise_from_the_clean_face_eV": {"rev-vdW-DF2": 0.31, "r²SCAN+rVV10": 0.32, "optB88-vdW": 0.29, "RPBE": 0.32, "range": "0.03 eV, 10% of their mean size (0.03 eV without RPBE)", "signs": "agree"}, "in_rev-vdW-DF2": {"bonded": "Co to 4 Si; Cl to 1 Si", "bonded_on_the_clean_face": "Co to 3 Co and 4 Si; Cl to 1 Si", "bonds_to_the_slab_Å": {"Co1–Si(l)": [2.11, 2.26, 2.27, 2.27], "Cl2–Si(l)": [2.31]}, "own_bonds_Å": {"Co1–Cl2": 2.23}, "bader_charge_e": -1.0, "bader_charges_e": {"Co1": -0.42, "Cl2": -0.59}, "work_function_eV": {"the_layer_alone": 5.13, "with_it": 5.15}, "wavenumbers_cm-1": "57 114 177 187 248 326", "structure_Å": "Co1 0.00 0.00 3.39; Cl2 1.52 -0.88 4.76; Si(l) -0.10 0.06 1.28; Si(l) -0.10 2.15 2.66; Si(l) 1.79 -1.03 2.47; Si(l) -1.91 -0.99 2.66"}, "run_times": ["a search for a fragment's layers with the learned potential PET-MAD (134 atoms): 4,875 s on 16 vCPUs (AMD EPYC).", "anneals by molecular dynamics, and relaxations with a learned potential, and not DFT (126 atoms): 145 s on one shared H100.", "relaxations with a learned potential, and not DFT, 2 runs (126 to 128 atoms): 2 to 4 s each on one shared H100.", "rev-vdW-DF2 relaxation of a slab in our DFT code, 7 runs (126 to 128 atoms): 55 to 262 s each on 16 vCPUs (AMD EPYC, Intel Xeon).", "rev-vdW-DF2 single point on a slab in our DFT code, with a search for lower electronic states, 4 runs (126 to 128 atoms): 33 to 548 s each on 16 vCPUs (AMD EPYC).", "a search for a fragment's poses with the learned potential PET-MAD (128 atoms): 240 s on 16 vCPUs (Intel Xeon).", "r²SCAN+rVV10 single point on a slab in our DFT code, with a search for lower electronic states, 2 runs (126 to 128 atoms): 220 to 304 s each on 16 vCPUs (AMD EPYC, Intel Xeon).", "optB88-vdW single point on a slab in our DFT code, with a search for lower electronic states, 2 runs (126 to 128 atoms): 64 to 116 s each on 16 vCPUs (AMD EPYC, Intel Xeon).", "RPBE single point on a slab in our DFT code, with a search for lower electronic states, 2 runs (126 to 128 atoms): 60 to 68 s each on 16 vCPUs (AMD EPYC, Intel Xeon).", "rev-vdW-DF2 force constants of an adsorbate by finite differences in our DFT code (128 atoms): 183 s on 16 vCPUs (AMD EPYC)."]}